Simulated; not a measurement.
{"formula": "K2ZnP2O7", "space_group": "P4_2/mnm", "property": "lattice thermal conductivity", "of": {"temperature_K": 600}, "method": {"name": "the phonons' Boltzmann equation with three-phonon, four-phonon and isotope scattering, and wave-like tunnelling between branches, on forces from r²SCAN", "program": "The DFT code, phono3py 4.13 and FourPhonon 1.3, with our own scripts for the force constants", "known_error": "In our tests near 300 K, some in PBEsol, crystals that were too anharmonic for this method or had imaginary modes came out at 0.3 to 4 times the measured value."}, "notes": ["An element's sites are numbered in the order in which the structure lists them.", "Wavevectors q are in the reciprocal axes of the conventional cell.", "The remaining notes are on the crystal's structure and ground state.", "The gap in r²SCAN is typically 20 to 30% too narrow, by our tests."], "caution": "Some of these results are doubtful; see the notes after them.", "structure": {"cell": {"a": 7.861, "c": 11.32}, "sites": [["K", "4f", 0.1493, 0.1493, 0], ["K", "4g", 0.3154, 0.6846, 0], ["Zn", "4d", 0, 0.5, 0.25], ["P", "8j", 0.3629, 0.3629, 0.217], ["O", "4e", 0, 0, 0.3337], ["O", "8j", 0.3638, 0.3638, 0.349], ["O", "16k", 0.0789, 0.6963, 0.3413]], "relaxed_in": "r²SCAN", "starting_structure": "a measured one from the Crystallography Open Database"}, "values": {"conductivity_W_per_m_K": null}, "ground_state": {"method": "r²SCAN", "program": "dft", "energy_above_hull_meV_per_atom": 0, "magnetic_order": "none"}, "notes_on_the_results": {"notes": ["The conductivity isn't settled, since at 600 K the calculated widths of its phonons are on average 10.8% of their frequencies, and we trust this perturbation theory only up to 8%. Without four-phonon scattering, whose calculated rates are unsure once they are so high, the mean width would be 6.0%. The fitted force constants give no imaginary phonon.", "The solution itself came to 0.98 W/(m K), as a mean over directions. That and the figures below may be far off, and count as no values. In our tests, crystals that were too anharmonic mostly came out at 0.4 to 0.9 times their measured conductivities, but CuI at 4 times. The force constants were fitted to the forces in 30 randomly displaced supercells, with Born charges found by perturbation theory with r²SCAN.", "By direction, the solution came to 1.10 W/(m K) in the plane of a and b, and 0.72 along c.", "The heat capacity is 2.50 MJ/(m³ K). In displacements as large as classical thermal motion's, the cubic forces are 20% of the harmonic ones. The strongest bonds set that figure, which says little of a loosely held atom. Over all the modes, most of which carry little heat, the phonons' widths are on average 10.8% of their frequencies, and would be 6.0% without four-phonon scattering. Four-phonon collisions make 29% of the scattering of those that carry the heat.", "Half of the heat is carried by phonons below 47 cm⁻¹, and nine tenths below 431, in a spectrum that reaches 1249 and whose widest gap runs from 702 to 886. Half is carried by free paths of over 6.6 nm, in modes that hold 0.40% of the heat capacity. Half is carried by phonons that are faster than 2.6 km/s, and half by those that live longer than 2.2 ps. These medians follow whichever modes still carry the heat, so more scattering can raise them.", "By frequency, in steps of 100 cm⁻¹ from zero, the shares of the heat are 80, 7, 2, 1, 2 and 4%, with 5% above 600. By branch, counted from the lowest at each wavevector, the first 6 carry 16, 31, 22, 2, 3 and 2%, and the other 138 together 23%.", "These are the 8 modes with the largest shares of the heat on this mesh of 75 wavevectors, each with its number of equivalent wavevectors, its frequency, speed and lifetime, and their joint share: branch 3 at q = (1/5, 0, 0), ×4, 47 cm⁻¹, 4.9 km/s, 4.0 ps, 11.9%; branch 2 at q = (1/5, 0, 0), ×4, 30 cm⁻¹, 3.3 km/s, 8.8 ps, 11.5%; branch 2 at q = (1/5, 0, 1/3), ×8, 40 cm⁻¹, 2.6 km/s, 4.6 ps, 7.7%; branch 1 at q = (1/5, 0, 1/3), ×8, 39 cm⁻¹, 2.9 km/s, 2.7 ps, 5.3%; branch 2 at q = (1/5, 1/5, 0), ×4, 36 cm⁻¹, 2.6 km/s, 6.9 ps, 5.2%; branch 3 at q = (0, 0, 1/3), ×2, 48 cm⁻¹, 4.6 km/s, 2.9 ps, 4.8%; branch 3 at q = (1/5, 1/5, 0), ×4, 66 cm⁻¹, 4.2 km/s, 2.1 ps, 3.8%; branch 1 at q = (1/5, 0, 0), ×4, 24 cm⁻¹, 2.8 km/s, 2.8 ps, 2.7%. The modes nearest Γ also stand for the longer waves that the mesh misses, so their shares, and those of the lowest frequencies, depend on the mesh. The four-phonon rates are sampled at random, so the lifetime and share of a mode that is scattered mostly that way can be far off.", "It would be 24% higher without four-phonon scattering, the same with one isotope of each element, and the same by relaxation times. Tunnelling between modes gives 54% of it, or 0.53 W/(m K), which is left out of the shares of the heat above. Our own correction for the longest sound waves, which phono3py's mesh samples poorly, gives 10% of the conductivity. In grains of 100 nm, whose walls scatter every phonon, it is 0.93 W/(m K), or 95% as much. That includes 0.53 W/(m K) of tunnelling, which was calculated again with the walls' scattering added to the modes' widths. Of the heat in those grains, tunnelling aside, half is carried below 48 cm⁻¹ and nine tenths below 462, and the lowest three branches carry 66%. With tunnelling, the conductivity within such a grain is 1.04 W/(m K) along a, 1.04 along b and 0.70 along c. Tunnelling isn't calculated again for the mean values without four-phonon scattering and with one isotope of each element, but is held at 0.53 W/(m K).", "By the fitted force constants, the lowest optical mode at Γ is 61 cm⁻¹, moving the atoms mostly perpendicular to c, with 40% of its kinetic energy on O (27% on O3), 36% on Zn and 23% on P; and the lowest mode of the waves that double the cell, at Z, is 36 cm⁻¹, moving the atoms mostly perpendicular to c, with 36% of its kinetic energy on O (20% on O3), 25% on Zn, 20% on P and 19% on K (10% on K1). Under 40 cm⁻¹ the fit can be off by tens of cm⁻¹, and can hide a weak instability. A mode can be low because its atoms are heavy, so these shares needn't show which atom is held most loosely.", "At 600 K its phonons are strongly damped. Heat then also shifts their frequencies, which is left out, and can change the value by a third or more.", "A separate calculation of its harmonic spectrum, by frozen waves, found no imaginary mode at its own wavevectors."]}, "run_times": {"this_property": ["Drawing of randomly displaced supercells: 4 s on 4 vCPUs (AMD EPYC).", "r²SCAN single point, 34 runs: from 12 s (192 atoms, 1 k-point) to 61 s (240 atoms, 4 k-points) on 16 vCPUs (AMD EPYC), summing to 17 min.", "r²SCAN DFPT permittivity and Born charges with their ground state (48 atoms, 18 k-points, further k-points of its own for the field's response): 28 s on 16 vCPUs (AMD EPYC).", "phono3py and FourPhonon, phonon Boltzmann transport with three-phonon scattering and randomly sampled four-phonon processes, after a fit of force constants to given forces (48 atoms, 75 three-phonon q-points): 4.0 min on 16 vCPUs (AMD EPYC).", "Together these used 5.7 vCPU-hours."]}}